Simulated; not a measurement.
{"formula": "YSc2Pt9", "space_group": "P4/mmm", "property": "Bader charges", "method": {"name": "r²SCAN, with Bader's analysis of the density", "program": "our DFT code", "known_error": "In our tests on over 100 crystals, our DFT code's and VASP's mean charges of an element differed by 0.01 e in the median, and by about 0.3 e at most, in perchlorates, where our DFT code's match a calculation with all the electrons."}, "notes": ["Sites are numbered by element in the order of the structure's list, and are given only where an element's atoms differ by 0.05 e or more.", "A Bader charge is not an oxidation state: in a salt it's usually smaller, and in an alloy it also counts how the atoms share the space.", "Our own script averages the atoms' charges, and gives any maximum of the density on a bond between two like atoms of a non-metal or metalloid to those atoms.", "Electrons between the atoms, as in an electride, count as an atom's unless the density has a maximum there.", "The values leave out spin–orbit coupling."], "values": {"mean_charges_e": {"Y": 1.79, "Sc": 1.72, "Pt": -0.58}, "charges_of_unlike_sites_e": {"Pt1": -0.66, "Pt2": -0.57, "Pt3": -0.54, "Pt4": -0.59}, "mean_basin_volumes_Å3": {"Y": 12.0, "Sc": 9.1, "Pt": 18.3}}, "structure": {"cell": {"a": 4.02, "c": 12.053}, "sites": [["Y", "1a", 0, 0, 0], ["Sc", "2g", 0, 0, 0.3362], ["Pt", "1c", 0.5, 0.5, 0], ["Pt", "2e", 0, 0.5, 0.5], ["Pt", "2h", 0.5, 0.5, 0.3371], ["Pt", "4i", 0, 0.5, 0.1748]], "relaxed_in": "r²SCAN", "starting_structure": "a calculated one from the Alexandria database"}, "ground_state": {"method": "r²SCAN", "program": "our DFT code", "energy_above_hull_meV_per_atom": 6, "magnetic_order": "none"}, "run_times": {"this_property": ["Our DFT code, r²SCAN single point with Bader charges (12 atoms, 432 k-points): 32 s on 4 vCPUs (AMD EPYC)."]}}